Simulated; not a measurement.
{"formula": "Ba3CuTi2O8", "space_group": "C2/m", "property": "relaxed structure and formation energy", "method": {"name": "r²SCAN+U (U = 3 eV on Cu and 1.4 eV on Ti)", "program": "dft", "known_error": "On oxides, oxysalts and halides of mono- and divalent Cu in our tests, each left out of the fit of its elements' energies, it missed measured formation enthalpies by 0.02 eV per atom on average. Its competing phases and elements may have used any of our builds. Put on one zero, their energies agreed within 0.13 meV per atom in nine of ten, but about one magnetic run in fifty ended in another state."}, "notes": ["A learned potential took the relaxation's first steps, and DFT finished it. No distortion of lower symmetry was looked for, except any that an order of spins or orbitals brings, so the crystal may be unstable against one.", "The hull is built from a list of measured and predicted phases of these elements, in the same method. Most of those were relaxed by a learned potential and then loosely by DFT, which in a few left the potential's cell as it was.", "The energies of the metals with a U, and of O₂, F₂ and Cl₂, each have a shift that is fitted to measured formation enthalpies.", "A label such as Ba1 counts that element's sites, in the structure's order.", "The formation energy is relative to bcc Ba, Cu's fitted energy, Ti's fitted energy and O₂'s fitted energy.", "Our list of phases has no other structure of this formula, so none was compared.", "In our tests on ten oxides and oxychlorides of divalent Cu, the gap in r²SCAN with a U missed measured ones by 0.4 eV on average, and was from 1.0 too narrow to 0.4 too wide.", "r²SCAN+U can choose the wrong magnetic order, or give one to a crystal that really has none.", "With a U, an order of the d orbitals can distort a crystal far more than it really does."], "caution": "Some of these results are doubtful; see the notes after them.", "structure": {"cell": {"a": 10.514, "b": 5.589, "c": 7.483, "beta": 95.03}, "sites": [["Ba", "2a", 0, 0, 0], ["Ba", "4i", 0.3306, 0, 0.649], ["Cu", "2c", 0, 0, 0.5], ["Ti", "4i", 0.3446, 0, 0.2176], ["O", "4i", 0.1853, 0, 0.2925], ["O", "4i", 0.3521, 0, 0.9813], ["O", "8j", 0.0748, 0.2414, 0.6721]], "relaxed_in": "r²SCAN+U (U = 3 eV on Cu and 1.4 eV on Ti)", "before_relaxation": {"source": "a calculated one from the Alexandria database", "space_group": "P-3m1", "cell": {"a": 5.846, "c": 7.533}, "sites": [["Ba", "1a", 0, 0, 0], ["Ba", "2d", "1/3", "2/3", 0.3493], ["Cu", "1b", 0, 0, 0.5], ["Ti", "2d", "1/3", "2/3", 0.778], ["O", "2d", "1/3", "2/3", 0.0152], ["O", "6i", 0.1662, 0.8338, 0.6807]]}}, "values": {"formation_energy_eV_per_atom": -2.922, "energy_above_hull_meV_per_atom": 64, "band_gap_eV": 2.62, "gap_is_direct": true, "least_direct_gap_eV": 2.62, "density_g_per_cm3": 5.3, "volume_Å3_per_atom": 15.64, "magnetic_order": "ferromagnetic", "kind_of_order_is_decided_in_this_method": false, "net_moment_μB_per_formula_unit": 1.0, "dimensions_of_bonding": 3, "is_polar": false, "nearest_neighbours_Å": {"Ti–O": 1.78, "Cu–O": 1.98, "Ba–O": 2.48}, "neighbours": {"Ba1": "10 O (2 at 2.80, 4 at 2.97 and 4 at 3.19 Å) [2 more O at 3.72 Å]", "Ba2": "10 O (1 at 2.48 and 9 at 2.84 to 3.04 Å)", "Cu": "6 O (4 at 1.98 and 2 at 2.60 Å)", "Ti": "4 O (1 at 1.78, 1 at 1.81 and 2 at 1.83 Å) [TiO₄ tetrahedron, angles 104 to 116°]", "O1": "1 Ti at 1.81 Å, 1 Cu at 2.60 Å and 4 Ba (1 at 2.80, 2 at 2.84 and 1 at 2.96 Å)", "O2": "1 Ti at 1.78 Å and 3 Ba (1 at 2.48 and 2 at 3.19 Å)", "O3": "1 Ti at 1.83 Å, 1 Cu at 1.98 Å (Ti–O–Cu 166°) and 4 Ba at 2.94 to 3.04 Å"}, "shortest_distances_of_other_pairs_Å": {"Ba–Ti": 3.24, "Ba–Cu": 3.55, "Cu–Ti": 3.79, "Ba–Ba": 3.87}, "lowest_mixture_of_other_formulas": [{"formula": "Ba3Ti2O7", "space_group": "Fmm2", "share_of_atoms": 0.857, "formation_energy_eV_per_atom": -3.348, "structure_is_from": "the Materials Project"}, {"formula": "CuO", "space_group": "C2/c", "share_of_atoms": 0.143, "formation_energy_eV_per_atom": -0.813, "structure_is_from": "the Materials Project"}], "energy_above_that_mixture_meV_per_atom": 64}, "notes_on_the_results": {"notes": ["Another state ties with parallel spins, which are shown by convention.", "The lowest orders that were compared lie within 1 meV per magnetic atom of each other, so in this method the crystal would order only below about 10 K, if at all, unless other pairs of spins couple more strongly.", "The crystal's relaxation began in space group P-3m1 with 14 atoms in the primitive cell, and didn't keep that symmetry.", "Through its 10 O, Ba1 shares faces with 4 Ba and 2 Cu, edges with 4 Ba and 4 Ti, and corners with 6 Ba and 2 Ti. Through its 10 O, Ba2 shares faces with 5 Ba, 3 Cu and 1 Ti, edges with 1 Ba and 3 Ti, and corners with 9 Ba and 1 Ti. Through its 6 O, Cu shares faces with 8 Ba, and corners with 6 Ti. Through its 4 O, Ti shares a face with 1 Ba, edges with 5 Ba, and corners with 2 Ba and 3 Cu.", "The magnetic order is undecided, since the lowest states are too close to rank with confidence.", "Occupations of the d shells' natural orbitals, out of 1 for each spin, with U = 3 eV on Cu and 1.4 eV on Ti: Cu, majority 1.00 × 2, 0.99 × 3 and minority 1.00 × 2, 0.99, 0.98, 0.31; Ti, majority 0.28, 0.27, 0.26, 0.21 × 2 and minority 0.28, 0.26, 0.25, 0.21 × 2.", "The electrons with a U may settle in several states, and this is the lowest that a search found in this cell. The orbitals with a U have less symmetry than the starting structure, and the atoms were free to follow.", "The band gap is direct, at the zone-boundary point k = (1, 0, 0). Both edges of the gap belong to the minority spin. The conduction bands are as low at Γ, to within 0.01 eV. Here k is in the reciprocal axes of the conventional cell."]}, "run_times": {"relaxation_and_ground_state": ["The learned potential PET-MAD, first guess at the structure, which DFT may not use (14 atoms): 15 s on 4 vCPUs (AMD EPYC).", "r²SCAN+U single point (14 atoms, 48 k-points, spin-polarised): 24 s on 4 vCPUs (AMD EPYC).", "r²SCAN+U search for the lowest filling of the orbitals, 3 runs (14 atoms, 18 k-points, spin-polarised, light settings): 13 to 78 s each on 4 vCPUs (AMD EPYC), summing to 1.9 min.", "r²SCAN+U single point, 14 runs (14 atoms): from 9 s (48 k-points, light settings) to 28 s (48 k-points, spin-polarised) on 4 vCPUs (AMD EPYC), summing to 4.0 min.", "r²SCAN+U single point, 8 runs (spin-polarised): from 14 s (28 atoms, 24 k-points, light settings) to 29 s (28 atoms, 100 k-points) on 16 vCPUs (AMD EPYC), summing to 2.3 min.", "r²SCAN+U relaxation, 2 runs (14 atoms, 48 k-points, spin-polarised, 7 steps): 17 to 18 s each on 16 vCPUs (AMD EPYC).", "r²SCAN+U single point with band energies, 2 runs (14 atoms, 200 k-points, spin-polarised): 18 s (bands at 36 k-points) and 22 s (bands at 92 k-points) on 16 vCPUs (AMD EPYC).", "Together these used 83 vCPU-minutes."]}}